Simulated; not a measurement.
{"title": "A matched pair for the selective deposition of HfO₂: Hf(NMe₂)₄, with pyridine as the inhibitor, on W(110) and on AlN", "precursor": "Hf(NMe₂)₄ [tetrakis(dimethylamido)hafnium]", "inhibitor": "pyridine", "co-reactant": "H₂O [water]", "series": ["Selective deposition: Hf(NMe₂)₄ [tetrakis(dimethylamido)hafnium], after each inhibitor, on two surfaces. The first is bare W(110), and the second is AlN(0001), with NH₂ on three in four of the top Al atoms and NH₃ on the rest", "Selective deposition: Hf(NMe₂)₄ [tetrakis(dimethylamido)hafnium], after pyridine, on two surfaces. The first is bare W(110), and the second is each member in turn"], "method": "Plane-wave PAW DFT, on periodic slabs. Learned potentials quenched any glass and proposed the poses and paths, and r²SCAN+rVV10 refined the lowest, so it gives the structures, bond lengths and charges. The other functionals' energies are single points on those structures, with hybrids only where the slab has a gap. A lower pose or path may exist, and only a few sorts of first reaction were searched. On a layer those were up to three sorts at what is left of the surface, and one attack on the inhibitor.", "known_errors": "Such calculations failed our test of whether they predict a measured selectivity. A kinetic rule, which we fixed beforehand, turned their energies into a call of growth on one surface, on the other, or with no selectivity. It was right for 22 of 50 published cases (44%), where always saying “no selectivity” is right for 25. Of the 25 selective cases it got 6 and had 3 backwards, and it called 9 of the other 25 selective. Where all the functionals agreed it was right for 19 of 38. On 24 further cases it got 11, as does that same guess. This tests the slabs, the energies and that rule together, and says nothing of any one energy's accuracy. The simpler comparisons of rates that are given here weren't tested themselves, and neither they nor the methods' agreement should be read as a forecast of whether or where a film grows. Each surface is one small, ideal patch, which is taken to stay as it is. A rate is that of the most reactive site that was found, however scarce, so a face with few such sites can seem as reactive as one with many. Steps, grain boundaries, dirt, later reactions, the precursor's decomposition in the gas and the growth of nuclei are left out, so a ratio of first steps' rates isn't a film's selectivity. This method's transition states missed our check against measurements: r²SCAN+rVV10 put 18 of 19, mostly of small molecules on silicon and metals, lower against the gas than experiments do, and was off by 0.38 eV on average (76% of their mean size, or 3.7 decades in a rate at 250 °C), and rev-vdW-DF2 by 0.30 eV (59%). A second check judged r²SCAN+rVV10's mean errors by pass marks that we fixed beforehand. Its measurements are mostly of small molecules, and its desorptions mostly of weakly bound ones, near 200 K. The 55 free-energy barriers to desorption from metals were 22% off, mostly too high, which passes, but is no better than guessing one value for all (rev-vdW-DF2 was 30% off, mostly too low, and misses). Without Au and Ag r²SCAN+rVV10's error is 32%, which would miss. The 31 on bare oxides and graphite were 18% off, which passes (rev-vdW-DF2 was 29% off, and misses). The 20 prefactors of desorption were 1.5 decades off, mostly too high, which only just passes, but is no better than guessing one value for all. The 16 free-energy barriers to a first reaction on metals were 26% off, mostly too low, which misses (rev-vdW-DF2 was 26% off, mostly too low, and misses). The 14 free-energy barriers to a layer's decomposition on metals were 51% off, mostly too high, which misses, and is no better than guessing one value for all (rev-vdW-DF2 was 50% off, and misses). The worst was four times too high, in a perfect layer that left its fragments no free site, and 3 more layers gave no value. The 10 chances that a precursor reacts at a collision were 4.2 decades off, too high in 8, which misses, and is no better than guessing one value for all (rev-vdW-DF2 was 4.0 decades off, too high in 8, and misses). About half of those references are our estimates from the dose that saturates a face, whereas the calculation is for its best site. The 12 chances that H₂ or CH₄ reacts at a collision with a metal were 1.6 decades off, too high in 12, which passes (rev-vdW-DF2 was 1.0 decades off, too high in 10, and passes). The 43 full layers' densities were 27% off, which misses. On metals the outcome was right for 42 of 43 molecules that react on heating, and 18 of 27 that leave whole, which misses. Another 5 of its slowest cases hadn't ended. No rate was checked for a precursor of Mo, Ru or Hf, on a native oxide, or for any precursor on a layer.", "definitions": "Energies are electronic ones, in eV, with no zero-point term. A binding energy, a top and a reaction energy count from the surface and the molecule apart, and are negative where they lie lower. A reaction's top is its highest saddle, or what stands in for one, and its products may lie higher still. Its barrier is that top above the whole molecule's bound state, as it's given. No barrier was searched between that state and the gas or a path's start, so the desorption barrier is taken as the binding's size. A reaction's values are those of the site where its path was followed, and its product may lie lower at another. A table of the fastest reaction's rates takes each method's own fastest at each temperature. But on a layer each reaction's way in from the gas was followed too, and gives the top where it's the harder step. A layer's loss counts from the intact layer, with any co-reactant apart. It's that of one of the better-held molecules, so a weaker one may go sooner, and the last ones later. A method that has no value for it is given r²SCAN+rVV10's in the fates. Those and the uptakes are a freshly dosed layer's, before any co-reactant. A star marks what is bound to the surface, and ·H a molecule or ligand that has taken up a hydrogen.", "rates": {"about": "Rates are by transition-state theory, from each named method's energies on r²SCAN+rVV10's structures, with a value for each temperature. The spread is the range of the methods' logarithms. rev-vdW-DF2 and optB88-vdW are close kin, so their agreement shows little. Gases are ideal, with their translation, rigid rotation, symmetry number and spin. Calculated vibrations are r²SCAN+rVV10's harmonic ones, of the whole molecule and of the surface's light atoms that it engages. A small imaginary one counts as real, and any under 50 cm⁻¹ is raised to that. Estimated vibrations come from a rule of ours, which turns a gas's rigid motions into soft vibrations and is fitted to calculated ones, so their prefactors are only typical ones. On 919 calculated states, most of them outside that fit, it misses the free energy's thermal part by 12% on average (about 13-fold in a rate at 280 °C), and by far more with bulky ligands, so it's shifted to match a like calculated state where there is one. For a bulky precursor that is bonded or reacting on an insulator's layer, that shift instead comes from fits of ours to how tightly its structure is held, made on about 4,000 calculated states. With each face left out in turn, they miss those states' thermal part by 5% on average (about threefold in a rate at 250 °C). They're less sure in the most crowded states, and at a top that is no saddle. On a conductor's layer the same fits are used, and are less sure, since they were made on insulators. They're corrected there by half of their mean miss on the clean face, for that precursor or else for others. Every site is taken to cover 0.2 nm², to match the calculated one, to ignore its neighbours and to trap each molecule that strikes it while it's empty. Desorption follows from that by detailed balance. “At once” marks a constant over kT/h, about 10¹³ s⁻¹, where this theory fails and no spread is given. A reaction's rate is how fast an unreacted site is converted for good, if that were its only reaction. A product can fall back until its by-product leaves, or until a further step uses it up, which is assumed to take a second. Only the time that a site spends unreacted is counted, so a rate can exceed that step's. A layer's group that leaves as a molecule counts as lost only once it's in the gas. An H atom that splits off an arriving molecule on a metal is assumed not to return. The rate includes the wait for a molecule, so it can't exceed the collisions, and methods that all reach that limit may still differ on the barrier. Tunnelling, other conformers and a weakly bound molecule's free gliding are left out, so the spread isn't the whole error. These are single steps on an ideal face, and not rates of growth.", "celsius": [150, 250, 350], "pressures_Pa": {"precursor": 10, "inhibitor": 100, "co-reactant": 100}}, "surfaces": {"W(110)": {"is": "bare W(110)", "work_function_eV": {"r²SCAN+rVV10": 4.99}}, "AlN": {"is": "AlN(0001), with NH₂ on three in four of the top Al atoms and NH₃ on the rest", "note": "The slab is undoped, so the field of the crystal's spontaneous polarisation isn't screened by carriers. Its lowest empty level lies at its back, which narrows its gap and can take an adsorbate's electron.", "slab's_band_edges_from_the_vacuum_eV": {"r²SCAN+rVV10": {"highest_filled": -5.23, "lowest_empty": -2.34}, "HSE06-D3(BJ)": {"highest_filled": -5.87, "lowest_empty": -2.4}}}}, "precursor_on_the_clean_surfaces": {"W(110)": {"cell": "1.13 nm², 64 atoms before the gas, 3×3 k-points and 510 eV", "whole_molecule": {"held_by": "3 bonds between its Hf and the face's W and 3 bonds between its N and the face's W", "shortest_distances_Å": {"its Hf to the face's W": 2.97, "its N to the face's W": 2.3}, "its_most_stretched_bond": "Hf–N, by 7%", "bader_charge_of_the_bound_molecule_e": -0.37, "binding_energy_eV": {"r²SCAN+rVV10": -4.02, "rev-vdW-DF2": -3.41, "optB88-vdW": -3.36, "spread": "0.66 eV (16%)"}, "vibrations": "calculated", "desorption": {"log10_prefactor_per_second_at_250_C": 23.8, "log10_rate_constant_per_second": {"r²SCAN+rVV10": [-23.7, -14.6, -8.5], "rev-vdW-DF2": [-16.6, -8.8, -3.6], "optB88-vdW": [-15.9, -8.3, -3.2], "spread": [7.8, 6.3, 5.3]}}}, "fastest_reaction_by_r²SCAN+rVV10_at_250_C": {"equation": "Hf(NMe₂)₄ → C₈H₂₃HfN₄* + H*, by C–H scission", "sort": "scission of one of its C–H bonds", "lengths_at_its_top_Å": {"C–H, parting": 1.48}, "bader_charge_of_the_gas's_atoms_at_its_end_e": -1.24, "barrier_eV": {"r²SCAN+rVV10": 0.4, "rev-vdW-DF2": 0.37, "optB88-vdW": 0.44, "spread": "0.07 eV (18%)"}, "top_eV": {"r²SCAN+rVV10": -3.62, "rev-vdW-DF2": -3.04, "optB88-vdW": -2.92, "spread": "0.70 eV (19%)"}, "reaction_energy_eV": {"r²SCAN+rVV10": -4.89, "rev-vdW-DF2": -4.13, "optB88-vdW": -3.96, "spread": "0.93 eV (19%)"}, "vibrations": "calculated", "log10_prefactor_per_second_at_250_C": 13.2}, "log10_rate_of_the_fastest_reaction_per_site_per_second": {"r²SCAN+rVV10": [4.1, 4.1, 4.0], "rev-vdW-DF2": [4.1, 4.1, 4.0], "optB88-vdW": [4.1, 4.1, 4.0], "spread": [0.0, 0.0, 0.0]}, "other_reactions": [{"equation": "Hf(NMe₂)₄ → Hf(NMe₂)₃* + NMe₂*", "doubts": ["Some of these results are doubtful; see the notes after them."], "r²SCAN+rVV10": {"top_eV": -3.58, "reaction_energy_eV": -4.24}, "notes_on_the_results": {"doubts": ["At 250 °C its product mostly falls back.", "One of its bonds parts where no saddle was located, so its saddle is that of another stage."]}}]}, "AlN": {"cell": "1.00 nm², 144 atoms before the gas, 1×1 k-points and 510 eV", "whole_molecule": {"held_by": "no bond or hydrogen bond, going by distances", "shortest_distances_Å": {"its H to the face's H": 2.07}, "bader_charge_of_the_bound_molecule_e": 0.0, "binding_energy_eV": {"r²SCAN+rVV10": -0.78, "rev-vdW-DF2": -0.64, "optB88-vdW": -0.98, "HSE06-D3(BJ)": -0.8, "ωB97M-V": -0.89, "spread": "0.34 eV (44%)"}, "vibrations": "calculated", "desorption": {"log10_rate_constant_per_second": {"r²SCAN+rVV10": [11.8, "at once", "at once"], "rev-vdW-DF2": ["at once", "at once", "at once"], "optB88-vdW": [9.5, 11.5, 12.8], "HSE06-D3(BJ)": [11.6, "at once", "at once"], "ωB97M-V": [10.6, 12.4, "at once"]}}}, "fastest_reaction_by_r²SCAN+rVV10_at_250_C": {"equation": "N–H* + Hf(NMe₂)₄ → N–Hf(NMe₂)₃* + HNMe₂", "doubts": ["Some of these results are doubtful; see the notes after them."], "sort": "exchange of its NMe₂ with the face's N–H", "lengths_at_its_top_Å": {"N–H, parting": 1.39, "H–N, forming": 1.22, "Hf–N, forming": 2.54}, "barrier_eV": {"r²SCAN+rVV10": 0.66, "rev-vdW-DF2": 0.78, "optB88-vdW": 0.77, "HSE06-D3(BJ)": 0.74, "ωB97M-V": 0.71, "spread": "0.12 eV (18%)"}, "top_eV": {"r²SCAN+rVV10": -0.13, "rev-vdW-DF2": 0.14, "optB88-vdW": -0.21, "HSE06-D3(BJ)": -0.06, "ωB97M-V": -0.19, "spread": "0.35 eV (269%)"}, "reaction_energy_with_the_by_product_in_the_gas_eV": {"r²SCAN+rVV10": -1.3, "rev-vdW-DF2": -0.94, "optB88-vdW": -1.22, "HSE06-D3(BJ)": -1.4, "ωB97M-V": -1.63, "spread": "0.69 eV (53%)"}, "desorption_barrier_of_the_by_product_eV": "The products lie under 0.1 eV higher apart than where the path ended, which may be a strained state.", "vibrations": "calculated", "log10_prefactor_per_second_at_250_C": 11.1, "notes_on_the_results": {"doubts": ["A neighbouring proton served, and at the path's end its group hasn't got the reacting group's own in return.", "On its path the molecule comes near its periodic image, so the values include that contact."]}}, "log10_rate_of_the_fastest_reaction_per_site_per_second": {"r²SCAN+rVV10": [-4.1, -4.2, -4.2], "rev-vdW-DF2": [-7.3, -6.7, -6.3], "optB88-vdW": [-2.9, -3.2, -3.4], "HSE06-D3(BJ)": [-4.7, -4.6, -4.6], "ωB97M-V": [-2.8, -3.2, -3.5], "spread": [4.5, 3.5, 2.9]}}}, "inhibitor_on_the_clean_surfaces": {"W(110)": {"cell": "1.13 nm², 64 atoms before the gas, 3×3 k-points and 510 eV", "whole_molecule": {"held_by": "1 bond between its N and the face's W and 9 bonds between its C and the face's W", "shortest_distances_Å": {"its N to the face's W": 2.08, "its C to the face's W": 2.19}, "its_most_stretched_bond": "N–C, by 6%", "bader_charge_of_the_bound_molecule_e": -1.25, "binding_energy_eV": {"r²SCAN+rVV10": -3.34, "rev-vdW-DF2": -2.88, "optB88-vdW": -2.62, "spread": "0.72 eV (22%)"}, "vibrations": "calculated", "desorption": {"log10_prefactor_per_second_at_250_C": 18.5, "log10_rate_constant_per_second": {"r²SCAN+rVV10": [-21.6, -13.9, -8.7], "rev-vdW-DF2": [-16.1, -9.5, -5.0], "optB88-vdW": [-12.9, -6.9, -2.9], "spread": [8.7, 7.0]}}}, "fastest_reaction_by_r²SCAN+rVV10_at_250_C": {"equation": "pyridine → C₅H₄N* + H*, by C–H scission", "doubts": ["Some of these results are doubtful; see the notes after them."], "sort": "scission of one of its C–H bonds", "lengths_at_its_top_Å": {"C–H, parting": 1.65}, "bader_charge_of_the_gas's_atoms_at_its_end_e": -1.91, "barrier_eV": {"r²SCAN+rVV10": 0.79, "rev-vdW-DF2": 0.72, "optB88-vdW": 0.75, "spread": "0.07 eV (9%)"}, "top_eV": {"r²SCAN+rVV10": -2.56, "rev-vdW-DF2": -2.16, "optB88-vdW": -1.87, "spread": "0.69 eV (27%)"}, "reaction_energy_eV": {"r²SCAN+rVV10": -3.61, "rev-vdW-DF2": -3.11, "optB88-vdW": -2.83, "spread": "0.78 eV (22%)"}, "vibrations": "calculated", "log10_prefactor_per_second_at_250_C": 13.5, "notes_on_the_results": {"doubts": ["By r²SCAN+rVV10 at 250 °C its H could return within a second, so its rate holds only if that H is carried off."]}}, "log10_rate_of_the_fastest_reaction_per_site_per_second": {"r²SCAN+rVV10": [5.2, 5.4, 5.4], "rev-vdW-DF2": [5.4, 5.4, 5.4], "optB88-vdW": [5.3, 5.4, 5.4], "spread": [0.2, 0.0, 0.0]}}, "AlN": {"cell": "1.00 nm², 144 atoms before the gas, 1×1 k-points and 510 eV", "whole_molecule": {"held_by": "no bond or hydrogen bond, going by distances", "shortest_distances_Å": {"its N to the face's H": 2.64}, "bader_charge_of_the_bound_molecule_e": 0.01, "binding_energy_eV": {"r²SCAN+rVV10": -0.53, "rev-vdW-DF2": -0.44, "optB88-vdW": -0.6, "HSE06-D3(BJ)": -0.52, "ωB97M-V": -0.6, "spread": "0.16 eV (30%)"}, "vibrations": "calculated", "desorption": {"log10_prefactor_per_second_at_250_C": 15.8, "log10_rate_constant_per_second": {"r²SCAN+rVV10": [10.8, 11.8, 12.4], "rev-vdW-DF2": [11.8, 12.6, 13.1], "optB88-vdW": [10.0, 11.1, 11.9], "HSE06-D3(BJ)": [10.9, 11.9, 12.5], "ωB97M-V": [9.9, 11.1, 11.8], "spread": [1.9, 1.3]}}}, "reactions": "None was found, of the sorts that are searched."}}, "inhibitor_layers": {"W(110)": {"form": "a layer of C₅H₄N from pyridine, held by N–W and C–W bonds (pyridine → C₅H₄N* + ½ H₂)", "molecules_in_the_cell": 7, "molecules_per_nm2": 4.7, "height_Å": 5.1, "bonds_to_the_face": {"N–W": {"mean_Å": 2.21}, "C–W": {"for_each_molecule": 2.1, "mean_Å": 2.31}}, "share_of_the_face_hidden_from_above": 0.95, "widest_opening_from_above_Å": 1.1, "widest_opening_with_one_missing_Å": 2.1, "energy_of_adding_the_first_eV": {"r²SCAN+rVV10": -2.52, "rev-vdW-DF2": -2.24, "optB88-vdW": -2.05, "spread": "0.47 eV (19%)"}, "loss_by_H₂O": {"equation": "C₅H₄N* + H₂O → pyridine + OH*", "doubts": ["Some of these results are doubtful; see the notes after them."], "reaction_energy_with_the_by_product_in_the_gas_eV": {"r²SCAN+rVV10": 0.37, "rev-vdW-DF2": 0.43, "optB88-vdW": 0.53, "spread": "0.16 eV (43%)"}, "vibrations": "calculated", "notes_on_the_results": {"doubts": ["Its path passes through a minimum at -1.53 eV in r²SCAN+rVV10, and its rate includes the wait there, with another state's vibrations standing in for that minimum's.", "The layer is crowded, in that its weakest molecule gains 1.6 eV less than a lone one in r²SCAN+rVV10. Any one molecule's loss can relieve that, so a fast loss may only thin the layer."]}}}, "AlN": {"no_layer": "No layer was built, since by r²SCAN+rVV10 the whole molecule leaves within a second even at 100 °C, and no reaction that was found would leave a lasting product within an hour at 1 kPa and up to 400 °C."}}, "precursor_on_a_full_layer": {"W(110)": {"cell": "1.48 nm², with 154 atoms in the slab and its layer, 2×2 k-points and a cutoff of 510 eV", "whole_molecule": {"held_by": "no bond or hydrogen bond, going by distances", "shortest_distances_Å": {"its H to an inhibitor's H": 2.14}, "height_of_its_Hf_above_the_undisturbed_layer's_highest_heavy_atom_Å": 3.8, "bader_charge_of_the_bound_molecule_e": 0.01, "binding_energy_eV": {"r²SCAN+rVV10": -0.69, "rev-vdW-DF2": -0.58, "optB88-vdW": -0.85, "spread": "0.27 eV (39%)"}, "vibrations": "estimated", "desorption": {"log10_rate_constant_per_second": {"r²SCAN+rVV10": [12.2, "at once", "at once"], "rev-vdW-DF2": ["at once", "at once", "at once"], "optB88-vdW": [10.4, 12.0, "at once"]}}}, "fastest_reaction_by_r²SCAN+rVV10_at_250_C": {"equation": "Hf(NMe₂)₄ → C₈H₂₃HfN₄* + H*, by C–H scission", "doubts": ["Some of these results are doubtful; see the notes after them."], "sort": "scission of one of its C–H bonds", "lengths_at_its_top_Å": {"C–H, parting": 1.66}, "barrier_eV": {"r²SCAN+rVV10": 2.18, "rev-vdW-DF2": 2.34, "optB88-vdW": 2.39, "spread": "0.21 eV (10%)"}, "top_eV": {"r²SCAN+rVV10": 1.49, "rev-vdW-DF2": 1.77, "optB88-vdW": 1.54, "spread": "0.28 eV (19%)"}, "reaction_energy_eV": {"r²SCAN+rVV10": 0.72, "rev-vdW-DF2": 0.92, "optB88-vdW": 0.67, "spread": "0.25 eV (35%)"}, "vibrations": "estimated", "log10_prefactor_per_second_at_250_C": 9.1, "notes_on_the_results": {"doubts": ["By r²SCAN+rVV10 at 250 °C its H could return within a second, so its rate holds only if that H is carried off.", "The search moved inhibitors by up to 1.6 Å across the face, and the energies include that. No barrier to those moves was calculated, so the layer may block more than this shows."]}}, "log10_rate_of_the_fastest_reaction_per_site_per_second": {"r²SCAN+rVV10": [-22.7, -19.6, -17.4], "rev-vdW-DF2": [-26.0, -22.3, -19.6], "optB88-vdW": [-23.4, -20.1, -17.8], "spread": [3.3, 2.7, 2.2]}, "other_reactions": [{"equation": "Hf(NMe₂)₄ → Hf(NMe₂)₃* + NMe₂*", "doubts": ["Its way in between the inhibitors wasn't followed all the way from the gas, and may have a higher point.", "Some of these results are doubtful; see the notes after them."], "r²SCAN+rVV10": {"top_eV": 2.4, "reaction_energy_eV": 1.28}, "notes_on_the_results": {"doubts": ["Its saddle wasn't followed down to the reactants and the products.", "The search moved inhibitors by up to 2.4 Å across the face, and the energies include that. No barrier to those moves was calculated, so the layer may block more than this shows."]}}]}}, "precursor_on_a_layer_with_one_molecule_missing": {"W(110)": {"cell": "1.48 nm², with 144 atoms in the slab and its layer, 2×2 k-points and a cutoff of 510 eV", "doubts": ["Some of these results are doubtful; see the notes after them."], "whole_molecule": {"held_by": "no bond or hydrogen bond, going by distances", "shortest_distances_Å": {"its H to an inhibitor's H": 2.19}, "height_of_its_Hf_above_the_undisturbed_layer's_highest_heavy_atom_Å": 2.6, "bader_charge_of_the_bound_molecule_e": 0.0, "binding_energy_eV": {"r²SCAN+rVV10": -0.77, "rev-vdW-DF2": -0.63, "optB88-vdW": -0.97, "spread": "0.34 eV (44%)"}, "vibrations": "estimated", "desorption": {"log10_prefactor_per_second_at_250_C": 19.1, "log10_rate_constant_per_second": {"r²SCAN+rVV10": [11.2, 12.7, "at once"], "rev-vdW-DF2": [12.9, "at once", "at once"], "optB88-vdW": [8.9, 10.9, 12.2], "spread": [4.0, null, null]}}}, "fastest_reaction_by_r²SCAN+rVV10_at_250_C": {"equation": "Hf(NMe₂)₄ → C₈H₂₃HfN₄* + H*, by C–H scission", "doubts": ["Some of these results are doubtful; see the notes after them."], "sort": "scission of one of its C–H bonds", "lengths_at_its_top_Å": {"C–H, parting": 1.66}, "vibrations": "estimated", "log10_prefactor_per_second_at_250_C": 10.0, "notes_on_the_results": {"doubts": ["By r²SCAN+rVV10 at 250 °C its H could return within a second, so its rate holds only if that H is carried off.", "The search moved inhibitors by up to 3.1 Å across the face, and the energies include that. No barrier to those moves was calculated, so the layer may block more than this shows."]}}, "other_reactions": [{"equation": "Hf(NMe₂)₄ → Hf(NMe₂)₃* + NMe₂*", "doubts": ["Some of these results are doubtful; see the notes after them."], "notes_on_the_results": {"doubts": ["The search took the layer to a lower form. Relaxed alone in r²SCAN+rVV10, it lies 0.18 eV lower for the reaction's top, and that energy counts from it. No barrier to the layer's change was calculated.", "The search moved inhibitors by up to 2.2 Å across the face, and the energies include that. No barrier to those moves was calculated, so the layer may block more than this shows."]}}], "notes_on_the_results": {"doubts": ["The search took the layer to a lower form. Relaxed alone in r²SCAN+rVV10, it lies 0.38 eV lower for the bound precursor, and that energy counts from it. No barrier to the layer's change was calculated."]}}}, "comparison": {"about": "These are calculated steps on ideal slabs, and no forecast of whether or where a film grows, even where the methods agree. A rule that we built on such steps called 22 of 50 published cases of selective deposition rightly (44%), where always saying “no selectivity” gets 25. What follows comes from the same states as the rates above. The precursor's uptake is how often an empty site gains it for at least a second. Where the bound molecule stays that long, every collision is assumed to count, less any that a calculated saddle before that state turns back. Otherwise it's the collisions times the chance of its likeliest reaction that leaves its central atom there. It has a range where a product can fall back or carry that atom off, or where the whole molecule, if it ignored its neighbours, would fill most sites but leaves within a second, as the further step that uses that state up takes a second or no time. Where r²SCAN+rVV10 has a by-product leave within that second, its calculated exit is the further step, and gives no range. By our own criterion the inhibitor stays where a lone molecule takes the layer's form within 100 s at 100 Pa, and then can't return to the gas within a second. A form that loses an H to a metal, or an acidic one to a bare metallic nitride's N or a metal's adsorbed O (whose hop to the metal is assumed), stays instead unless it's over 0.2 eV uphill in free energy, with that H adsorbed or gone as H₂ at 0.1 Pa, and always where we lack the H's energy. The layer is then taken to be complete, unless heat removes one of its molecules, or takes one over the top of a scission on a metal (other than a β hydrogen's), within a second, which may only thin it, and the precursor then has no rate. Nor has it where a form that wouldn't last crosses such a top, or loses one of two fragments other than H, sooner than it returns to the gas. Otherwise, where no form stays the surface is taken to be clean, though a few molecules may still break there, and where only another form does, whose layer wasn't calculated, the precursor has no rate. A layer is full by our own cut-off on what a further molecule gains, and a missing molecule's site is as it was before the inhibitor came. Further bonds, cross-links and reactions of a molecule's leftover ligands are left out, and only a few sorts of loss were searched. A form that has given off a by-product is assumed not to return, though on a hydroxylated oxide it might, by taking a neighbouring OH's proton.", "the_inhibitor's_fate": {"W(110)": {"note": "These leave out its decomposition, which has no calculated rate.", "r²SCAN+rVV10": ["stays unless it decomposes", "stays unless it decomposes", "stays unless it decomposes"], "rev-vdW-DF2": ["stays unless it decomposes", "stays unless it decomposes", "stays unless it decomposes"], "optB88-vdW": ["stays unless it decomposes", "stays unless it decomposes", "stays unless it decomposes"]}, "AlN": {"r²SCAN+rVV10": ["doesn't stay", "doesn't stay", "doesn't stay"], "rev-vdW-DF2": ["doesn't stay", "doesn't stay", "doesn't stay"], "optB88-vdW": ["doesn't stay", "doesn't stay", "doesn't stay"], "HSE06-D3(BJ)": ["doesn't stay", "doesn't stay", "doesn't stay"], "ωB97M-V": ["doesn't stay", "doesn't stay", "doesn't stay"]}}, "log10_of_the_precursor's_uptake_on_W(110)_over_that_on_AlN": {"without the inhibitor": {"r²SCAN+rVV10": [8.2, 8.2, 8.2], "rev-vdW-DF2": [11.4, 10.8, 10.4], "optB88-vdW": [7.1, 7.3, 7.4], "spread": [4.3, 3.5, 3.0]}}, "at_250_C": {"the inhibitor": "By r²SCAN+rVV10, on W(110) the inhibitor stays unless it decomposes, and on AlN it doesn't stay. On W(110) H₂O removes a better-held molecule of the layer in about 10^1 s (C₅H₄N* + H₂O → pyridine + OH*, +0.4 eV), which may only thin it, as it's crowded. What that leaves can differ from the calculated gap. On W(110) no rate is given for the layer's loss by heat.", "without the inhibitor": "By r²SCAN+rVV10, on W(110) the precursor binds by 4.0 eV and stays, and is assumed to be taken up at every collision, which is an upper limit, as any barrier on its way in is left out. On AlN the precursor is taken up by reacting (N–H* + Hf(NMe₂)₄ → N–Hf(NMe₂)₃* + HNMe₂), at about 10^-4 s⁻¹. Its calculated uptake is at least tenfold faster on W(110) by all 3 methods."}}, "run_times": {"about": "Measured hours of all the calculations that this pair draws on, most of which other records share. A card is a GPU.", "programs": ["dft", "dft", "PET-MAD-S 1.6.0", "simple-dftd3 1.7"], "r²SCAN+rVV10": {"core_hours": 996.86}, "rev-vdW-DF2": {"core_hours": 151.56}, "optB88-vdW": {"core_hours": 145.68}, "HSE06-D3(BJ)": {"core_hours": 0.08, "card_hours": 0.04}, "ωB97M-V": {"core_hours": 0.19, "card_hours": 0.06}, "searches, and other runs": {"core_hours": 361.84, "card_hours": 0.19}}}